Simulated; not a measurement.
{"formula": "Co2MnIn", "space_group": "P4/mmm", "property": "plasma frequency and Fermi velocity", "method": {"name": "r²SCAN", "program": "The DFT code and BoltzTraP2 26.3.1", "known_error": "In our tests on 28 metals, its plasma frequencies missed the measured ones by 13% in the median and were mostly too high, most of all in the magnets Fe and FeSn, at 1.7 and 2.6 times the measured."}, "notes": ["BoltzTraP2 interpolated the bands from 180 irreducible k-points. The sums over the Fermi surface are at 300 K, without spin–orbit coupling. The plasma frequency is Drude's, unscreened. All electrons are taken to have one mean free path λ, which isn't calculated. Correlations that make electrons heavier are left out.", "These are the figures of the magnetic order that is given, and can change much with that order.", "The remaining notes are on the crystal's structure and ground state.", "r²SCAN puts the magnetic metals Cr, Fe and Co too low in energy beside many of their compounds, so one that has been made can seem unstable, most of all where that element is among its competing phases.", "r²SCAN can give a metal moments that are too large, or that the real one lacks, and can choose the wrong order."], "values": {"plasma_frequency_eV": 3.11, "rms_fermi_velocity_1e5_m_per_s": 3.06, "resistivity_times_mean_free_path_1e-16_ohm_m2": 16.8, "lowest_plasma_frequency_eV": 1.44, "highest_plasma_frequency_eV": 3.67, "resistivity_times_mean_free_path_along_best_axis_1e-16_ohm_m2": 12.1, "resistivity_times_mean_free_path_along_worst_axis_1e-16_ohm_m2": 71.7}, "structure": {"cell": {"a": 3.019, "c": 5.917}, "sites": [["Co", "2g", 0, 0, 0.2292], ["Mn", "1c", 0.5, 0.5, 0], ["In", "1d", 0.5, 0.5, 0.5]], "relaxed_in": "r²SCAN", "starting_structure": "a calculated one from the Alexandria database"}, "ground_state": {"method": "r²SCAN", "program": "dft", "energy_above_hull_meV_per_atom": 146, "magnetic_order": "antiferromagnetic"}, "notes_on_the_results": {"notes": ["The plasma frequency is 3.67 eV in the ab plane and 1.44 along c, with a root mean square of 3.11. On their own k-mesh, these sums have 0.53 states per eV and atom at the Fermi level.", "The resistivity times λ is 12.1 × 10⁻¹⁶ Ω m² in the ab plane and 71.7 along c, with a harmonic mean of 16.8."]}, "run_times": {"this_property": ["r²SCAN single point with band energies, 3 runs (8 atoms, 1,936 k-points, spin-polarised): from 7 s (bands at 84 k-points) to 27 s (bands at 320 k-points) on 16 vCPUs (AMD EPYC), summing to 43 s.", "BoltzTraP2, band interpolation and Boltzmann transport, 2 runs (8 atoms, 18 bands): 8 s (84 irreducible k-points) and 8 s (180 irreducible k-points) on 4 vCPUs (AMD EPYC).", "Together these used 13 vCPU-minutes."]}}